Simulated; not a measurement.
{"formula": "BiCuW2O8", "space_group": "P-1", "property": "relaxed structure and formation energy", "method": {"name": "r²SCAN", "program": "dft", "known_error": "On oxides and halides in our tests, it missed measured formation enthalpies by 0.07 eV per atom and volumes by 1% on average. Its competing phases and elements may have used any of our builds. Put on one zero, their energies agreed within 0.13 meV per atom in nine of ten, but about one magnetic run in fifty ended in another state."}, "notes": ["The values with spin–orbit coupling rest on a further run, with no atom moved. All the others leave it out. In our tests on four compounds of Pb, formation energies lay 0.12 eV per atom below measured enthalpies on average without the coupling, and 0.03 below with it.", "The hull is built from a list of measured and predicted phases of these elements, in the same method. Most of those were relaxed by a learned potential and then loosely by DFT, which in a few left the potential's cell as it was.", "In our tests the cohesive energies of 22 transition metals missed by 0.4 eV per atom on average, and a compound carries its elements' errors in proportion.", "Without spin–orbit coupling, which lowers free atoms of Tl, Pb, Bi and Po, the cohesive energy is too high.", "A label such as O1 counts that element's sites, in the structure's order.", "Our list of phases has no other structure of this formula, so none was compared.", "r²SCAN binds monovalent Cu in oxides too weakly against divalent Cu and the metal, by about 0.1 eV for each Cu atom in our test against measurement. So it makes Cu₂O unstable against CuO and Cu, though the real one is stable.", "r²SCAN puts Cu's and Ag's filled d levels too high, so such a compound's gap is typically 0.8 to 1.5 eV too narrow, and can close.", "With spin–orbit coupling a gap in r²SCAN is usually too narrow, so it needn't be nearer the real one than the gap without."], "values": {"formation_energy_eV_per_atom": -1.886, "energy_above_hull_meV_per_atom": 28, "cohesive_energy_eV_per_atom": 5.62, "band_gap_eV": 1.35, "gap_is_direct": false, "least_direct_gap_eV": 1.44, "density_g_per_cm3": 7.98, "volume_Å3_per_atom": 13.32, "magnetic_order": "none", "formation_energy_with_spin_orbit_eV_per_atom": -1.831, "band_gap_with_spin_orbit_eV": 0.94, "least_direct_gap_with_spin_orbit_eV": 0.94, "dimensions_of_bonding": 3, "is_polar": false, "nearest_neighbours_Å": {"W–O": 1.77, "Cu–O": 1.84, "Bi–O": 2.35}, "neighbours": {"Bi": "6 O (4 at 2.35 and 2 at 2.38 Å) [BiO₆ octahedron, angles 79 to 101°]", "Cu": "6 O (2 at 1.84, 2 at 2.57 and 2 at 2.84 Å, the nearest two 180° apart) [2 more O at 3.37 Å]", "W": "6 O at 1.77 to 2.25 Å [WO₆ octahedron, uneven bonds, angles 72 to 103°]", "O1": "1 W at 1.77 Å, 1 Bi at 2.38 Å and 1 Cu at 2.57 Å", "O2": "2 W at 1.97 and 2.10 Å (108° apart), 1 Bi at 2.35 Å and 1 Cu at 2.84 Å", "O3": "1 Cu at 1.84 Å and 2 W at 1.87 and 2.25 Å", "O4": "1 W at 1.79 Å and 1 Bi at 2.35 Å (W–O–Bi 134°)"}, "shortest_distances_of_other_pairs_Å": {"W–W": 3.29, "Cu–W": 3.45, "Bi–W": 3.81, "Bi–Cu": 3.9}, "lowest_mixture_of_other_formulas": [{"formula": "Bi2W2O9", "space_group": "Pbcn", "share_of_atoms": 0.542, "formation_energy_eV_per_atom": -1.993, "structure_is_from": "the Materials Project"}, {"formula": "WO3", "space_group": "Pbcn", "share_of_atoms": 0.333, "formation_energy_eV_per_atom": -2.313, "structure_is_from": "the Materials Project"}, {"formula": "CuO", "space_group": "C2/c", "share_of_atoms": 0.083, "formation_energy_eV_per_atom": -0.771, "structure_is_from": "the Materials Project"}, {"formula": "Cu", "share_of_atoms": 0.042}], "energy_above_that_mixture_meV_per_atom": 28}, "measured": ["Measured at an unlisted temperature, in space group P1: a = 5.006 Å, b = 6.074 Å, c = 6.083 Å, α = 110.28°, β = 112.45° and γ = 91.86° (Krüger and Müller-Buschbaum, Journal of Alloys and Compounds, 1992; COD 2002544). The relaxed volume is 1.5% larger. The relaxed crystal is more symmetric than the measured one: its cell's shape differs by strains of up to 1.5%, and its atoms are displaced by up to 0.25 Å.", "Measured: smallest direct gap 1.95 eV (triclinic, powder, UV-vis absorption).", "Measured: smallest direct gap 1.97 eV (triclinic, powder, steady-state photoluminescence).", "Measured on CuBiW2O8 (P1): volume 13.12 Å³/atom (diffraction)."], "structure": {"cell": {"a": 5.01, "b": 6.052, "c": 6.161, "alpha": 109.45, "beta": 92.08, "gamma": 112.49}, "sites": [["Bi", "1a", 0, 0, 0], ["Cu", "1f", 0.5, 0, 0.5], ["W", "2i", 0.2443, 0.4767, 0.6667], ["O", "2i", 0.003, 0.254, 0.7759], ["O", "2i", 0.032, 0.6899, 0.6623], ["O", "2i", 0.4608, 0.2968, 0.5227], ["O", "2i", 0.4965, 0.7255, 0.9244]], "relaxed_in": "r²SCAN", "before_relaxation": {"source": "a measured one from the Crystallography Open Database", "space_group": "P1", "cell": {"a": 5.006, "b": 6.074, "c": 6.083, "alpha": 110.28, "beta": 112.45, "gamma": 91.86}, "sites": [["Bi", "1a", 0, 0, 0], ["Cu", "1a", 0.4974, 0.5006, 0.0012], ["W", "1a", 0.2454, 0.6697, 0.4817], ["W", "1a", 0.7498, 0.333, 0.5203], ["O", "1a", 0.0361, 0.6591, 0.6925], ["O", "1a", 0.4471, 0.9481, 0.7155], ["O", "1a", 0.4531, 0.4921, 0.2925], ["O", "1a", 0.4701, 0.0841, 0.2675], ["O", "1a", 0.5371, 0.4551, 0.6945], ["O", "1a", 0.9681, 0.3351, 0.3115], ["O", "1a", 0.9721, 0.2311, 0.7475], ["O", "1a", 0.9981, 0.7851, 0.2655]]}}, "notes_on_the_results": {"notes": ["DFT reaches this structure both by itself and after a learned potential has taken the relaxation's first steps. No distortion of lower symmetry was looked for, except any that an order of spins or orbitals brings, so the crystal may be unstable against one.", "The crystal's relaxation began in space group P1 with 12 atoms in the primitive cell, and ended within 0.03 Å of the higher symmetry of space group P-1.", "Through its 6 O, Bi shares corners with 4 Cu and 8 W. Through its 6 O, Cu shares edges with 4 W, and corners with 4 Bi and 2 W. Through its 6 O, W shares edges with 2 Cu and 2 W, and corners with 4 Bi and 1 Cu.", "The formation energy is relative to rhombohedral Bi, fcc Cu, bcc W and O₂ molecules.", "The relaxed crystal is itself among the listed phases, one from the Materials Project, and the Materials Project or the COD lists a sample in its space group.", "No moments survive from a start with parallel spins.", "The band gap is indirect, from the zone-boundary point k = (0.5, −0.5, 0) to a point near k = (−0.24, 0.49, 0.18). The least direct gap lies at a point near k = (−0.36, 0.44, 0.12). Here k is in the reciprocal axes of the conventional cell."]}, "run_times": {"relaxation_and_ground_state": ["r²SCAN single point, 3 runs (12 atoms): from 10 s (48 k-points) to 18 s (64 k-points, spin-polarised) on 4 vCPUs (AMD EPYC), summing to 46 s.", "r²SCAN relaxation, 3 runs (12 atoms): from 8 s (48 k-points, 7 steps) to 15 s (240 k-points, 2 steps) on 16 vCPUs (AMD EPYC), summing to 36 s.", "r²SCAN single point with band energies (12 atoms, 64 k-points, bands at 203 k-points): 11 s on 16 vCPUs (AMD EPYC).", "r²SCAN single point with band energies, 2 runs (12 atoms, 64 k-points): 15 s (bands at 30 k-points) and 25 s (bands at 67 k-points) on 4 vCPUs (AMD EPYC).", "r²SCAN+SOC single point with band energies, 2 runs (12 atoms, 48 k-points): 16 s (with a search for the band edges over many further k-points) and 17 s (bands at 16 k-points) on 16 vCPUs (AMD EPYC).", "Together these used 27 vCPU-minutes."]}}